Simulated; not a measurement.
{"property": "formation energy and charge levels of a defect in a 2D semiconductor or insulator", "host": "monolayer PtSe₂ (1T)", "formula": "PtSe2", "defect": "Al on a site of Pt", "symbol": "Al_Pt", "series": ["Atoms on a site of Pt, in monolayer PtSe₂, with what is put in changing", "Monolayers with Al on the site of a cation, with the host changing"], "method": "Plane-wave PAW DFT in our DFT code, on a free-standing monolayer that repeats only in its plane, with no symmetry and no vibrations. r²SCAN+rVV10 made 51 rough relaxations in a cell of 36 sites at one k-point, from different sites, remade bonds, random moves and net spins, and from the lowest neutral shapes among 120 relaxations in a learned potential. The search had no starts from the learned potential PET-MAD. In 3,051 other cases its starts gave a neutral form over 0.1 eV (4% of a typical gap) below the other first starts' in 1.0%, and such a form of another defect in 2.4%. That test covered only neutral states. r²SCAN+rVV10 relaxed the lowest few at each charge in the main cell of 75 sites at Γ, and HSE06, which has no dispersion here, relaxed the lowest few of those, and each charge's shape at the next. r²SCAN+rVV10 also tried HSE06's lowest. rev-vdW-DF2 relaxed only r²SCAN+rVV10's lowest, or failing that HSE06's. Each of these three functionals has its own lattice, which is held. Forces were brought under 0.025 eV/Å. The charges from −2 to +2 were tried. The screened hybrid is a single point on HSE06's structure. It is r²SCAN with a share of exact exchange that follows the sheet's calculated screening, from 6% at short range to 100% at long range. Spin–orbit coupling is only in the values that name it, which are single points with any moment along the normal. Each listed charge's lowest state in the main cell was tested by our DFT code's search for lower electronic states. A charged cell is corrected to a lone defect by our own form of the dielectric-slab correction (after Komsa and others, Phys. Rev. X 4, 031044), with r²SCAN+rVV10's static polarisabilities and the far atoms' potentials.", "lab_check_and_known_error": "This kind missed its lab check for levels, sites and ionisation energies, and passed it for the type of doping. The levels were measured by tunnelling in Mo and W dichalcogenides on substrates, while these sheets are free, and are themselves uncertain by 0.1 to 0.35 eV. With spin–orbit shifts added, HSE06's one-electron levels missed 21 measured depths by 0.30 eV on average (14% of the gap, against a mark of 10%), mostly by being shallower, and ordered 87% of clearly different pairs rightly. Its charge transition levels missed 12 by 0.29 eV (15%), the screened hybrid's by 0.27 (14%), and both ordered only 55% rightly. HSE06 had the measured type of doping in 24 of 26 cases, and the site, shape or spin in 10 of 14, some of them measured on thicker crystals, and two hosts' ionisation energies missed by 3% on average. Before doubtful measurements were set aside those were 25 of 29, 10 of 15 and, for three hosts, 6%. No formation energy was checked against a measurement. In r²SCAN+rVV10, and mostly in Mo and W dichalcogenides, a cell about twice as large moved formation energies and levels by 0.02 eV on average (under 1% of the mean energy or gap), though a shallow carrier's can move by 0.2. In that functional VASP repeated 49 formation energies to 0.02 eV on average (0.7% of their mean size), and 99 levels to under 0.01 eV (0.3% of the gap). In 59 cases from across this kind, a search with three times the starts found an HSE06 state that was over 0.1 eV lower (4% of a typical gap) at 10 of 195 charges, by up to 0.85 eV, though at none in a Mo or W dichalcogenide.", "definitions": "A defect counts as named while its guests stay near their sites and no other atom leaves its own by most of a bond. Other defects of the same atoms, such as swaps, weren't searched in full. Charge transition levels are thermodynamic, between the lowest shapes and spins found at each charge, and include the weakly screened energy of charging a sheet in vacuum. Of the band gaps, only the screened hybrid's and G₀W₀'s have that energy too, so a level just beyond another method's edge (a negative depth) can be inside a free sheet's gap. The screened hybrid's depths can be a few tenths of an eV too large, as its gap is mostly wider than G₀W₀'s and lacks spin–orbit coupling. A substrate or a dielectric would narrow the gap, and make donors and acceptors shallower. A carrier spreads over the cell if its mean weight on the outer half of the atoms is over 60% of that on all. A charge that is only such a carrier isn't counted, and a method that doesn't hold a charge has no value for its levels. A defect that is positive at mid-gap acts as a donor, and one that is negative as an acceptor, while a neutral one may still be a deep trap. There two charges are given where a level lies within 0.1 eV, and a neutral defect's spread carrier counts as given up. The screening length is 2π times the in-plane polarisability. One-electron levels are Kohn–Sham eigenvalues above that method's valence band, aligned by the far atoms with no charge correction. They're among the ten bands on either side of the last filled one, less those that spread over the cell. Without spin or spin–orbit coupling each holds two electrons. HSE06's solid reservoirs have r²SCAN+rVV10's cells, which are scaled to its own minimum unless they hold layers, chains or molecules. In a limit that is rich in one of the host's elements, the monolayer sets the other's, and no further compound is considered. A method in which the monolayer is unstable against its elements has no such limits. Heights count from the bent sheet, and nearest atoms are in Å from the defect's middle, with z along the normal. Moments are Hirshfeld's. A small v is a vacancy.", "notes": ["HSE06 suits metals poorly, so its formation energies that rest on metallic Pt are less sure, though the levels don't rest on that. In HSE06, r²SCAN+rVV10 and rev-vdW-DF2 that metal has a cohesion of about 4.9, 6.1 and 5.9 eV an atom.", "At the charge +2, HSE06 didn't hold a further hole at the defect.", "At the charge +1, HSE06 didn't hold a further hole at the defect.", "At the charge -2, r²SCAN+rVV10 didn't hold a further electron at the defect."], "host_values": {"lattice_constants_Å": {"HSE06": [3.692], "r²SCAN+rVV10": [3.684], "rev-vdW-DF2": [3.719]}, "bonds_in_HSE06_Å": {"Pt–Se": [2.5]}, "band_gap_eV": {"HSE06": 1.98, "screened hybrid": 2.47, "r²SCAN+rVV10": 1.57, "rev-vdW-DF2": 1.3, "r²SCAN+rVV10 with spin–orbit coupling": 1.4, "G₀W₀ from r²SCAN, on HSE06's structure": 2.35}, "valence_band_from_the_vacuum_eV": {"HSE06": -6.13, "screened hybrid": -6.44, "r²SCAN+rVV10": -5.95, "rev-vdW-DF2": -5.86, "r²SCAN+rVV10 with spin–orbit coupling": -5.75}, "static_screening_length_in_r²SCAN+rVV10_Å": 45.9, "formation_energy_eV_per_formula_unit": {"HSE06": -1.55, "r²SCAN+rVV10": -1.06, "rev-vdW-DF2": -0.88}}, "formation_energy_when_neutral_eV": {"caution": "Some of these results are doubtful; see the notes after them.", "from fcc Al and fcc Pt": {"HSE06": -0.24, "r²SCAN+rVV10": -0.64, "rev-vdW-DF2": -0.66}, "on the two limits": "They are lower bounds, since a guest's own compounds with the host's elements may form first, which can raise them by several eV.", "Pt-rich, with Al from fcc Al": {"HSE06": -0.24, "r²SCAN+rVV10": -0.64, "rev-vdW-DF2": -0.66}, "Se-rich, with Al from fcc Al": {"HSE06": -1.79, "r²SCAN+rVV10": -1.71, "rev-vdW-DF2": -1.54}, "notes_on_the_results": {"caution": ["The defect overlaps its images, so this value depends on the cell's size. In r²SCAN+rVV10 it moves by +0.14 eV from Γ to the zone's boundary."]}}, "charge_with_the_Fermi_level_at_mid_gap": {"HSE06": "-1", "screened hybrid": "-1", "r²SCAN+rVV10": "-1", "rev-vdW-DF2": "-1"}, "charges_stable_within_the_gap": {"HSE06": [0, -1], "screened hybrid": [0, -1]}, "charge_transition_levels": [{"transition": "(0/-1)", "from_the_vacuum_eV": {"HSE06": -5.65, "screened hybrid": -5.62, "r²SCAN+rVV10": -5.51, "rev-vdW-DF2": -5.43, "r²SCAN+rVV10 with spin–orbit coupling": -5.35}, "above_the_valence_band_eV": {"HSE06": 0.48, "screened hybrid": 0.82, "r²SCAN+rVV10": 0.44, "rev-vdW-DF2": 0.43, "r²SCAN+rVV10 with spin–orbit coupling": 0.4}, "below_the_conduction_band_eV": {"HSE06": 1.5, "screened hybrid": 1.65, "r²SCAN+rVV10": 1.13, "rev-vdW-DF2": 0.88, "r²SCAN+rVV10 with spin–orbit coupling": 0.99}}], "agreement_of_the_methods": "HSE06, r²SCAN+rVV10 and rev-vdW-DF2 agree on the sign of the formation energy from the elements, and span 0.42 eV, or 64% of the largest. HSE06, screened hybrid, r²SCAN+rVV10 and rev-vdW-DF2 agree on its charge at mid-gap. From the vacuum, the 4 functionals' (0/-1) levels span 0.22 eV, or 11% of HSE06's gap.", "states": [{"charge": 0, "method": "HSE06", "net_spin_μB": 1, "structure": "One Al lies on a site of Pt, with 6 Se at 2.55 (×4) and 2.59 (×2) Å.", "largest_moments_μB": ["Se 0.05", "Se 0.05"], "Bader_charges_e": ["Al +2.19"], "one_electron_levels_in_the_gap_eV": {"HSE06": ["0.25: down, empty, 87% on Se, 11% on Pt"], "r²SCAN+rVV10 with spin–orbit coupling": ["0.10: empty"]}, "nearest_atoms": ["Al 0.00 0.00 0.00", "Se 0.01 2.17 1.35", "Se -0.01 -2.16 -1.35", "Se -1.87 -1.10 1.36", "Se 1.87 1.10 -1.36", "Se -1.89 1.10 -1.38", "Se 1.89 -1.10 1.38", "Pt 3.66 0.01 0.01", "Pt -3.66 0.00 -0.01", "Pt -1.83 3.18 -0.02", "Pt 1.83 -3.18 0.02", "Pt -1.84 -3.19 0.01", "Pt 1.84 3.19 -0.01"]}, {"charge": -1, "method": "HSE06", "net_spin_μB": 0, "structure": "One Al lies on a site of Pt, with 6 Se at 2.56 Å.", "Bader_charges_e": ["Al +2.20"], "one_electron_levels_in_the_gap_eV": {"HSE06": [], "r²SCAN+rVV10 with spin–orbit coupling": ["0.10 (×2): filled"]}, "charge_correction_eV": 0.77, "nearest_atoms": ["Al 0.00 0.00 0.00", "Se 0.00 2.18 1.35", "Se 1.88 1.09 -1.35", "Se 1.88 -1.09 1.35", "Se 0.00 -2.18 -1.35", "Se -1.88 1.09 -1.35", "Se -1.88 -1.09 1.35", "Pt 1.84 -3.18 0.00", "Pt 3.68 0.00 0.00", "Pt -3.68 0.00 0.00", "Pt -1.84 3.18 0.00", "Pt 1.84 3.18 0.00", "Pt -1.84 -3.18 0.00"]}], "run_times": ["r²SCAN+rVV10 single point in our DFT code (36 atoms): 16 s on 4 vCPUs (AMD EPYC).", "r²SCAN+rVV10 rough relaxations of the search, up to eight in turn, in our DFT code, 14 runs (36 atoms): 33 to 1,734 s each on 4 vCPUs (AMD EPYC 9755).", "relaxations with a learned potential, and not DFT (36 atoms): 7 s on one shared H100.", "r²SCAN+rVV10 single point in our DFT code, 4 runs (75 atoms): 33 to 182 s each on 16 vCPUs (AMD EPYC, AMD EPYC 9755).", "r²SCAN+rVV10 relaxation in our DFT code, 6 runs (75 atoms): 130 to 321 s each on 16 vCPUs (AMD EPYC 9755).", "HSE06 single point in our DFT code (75 atoms): 15 s on one H200.", "HSE06 relaxation in our DFT code, 6 runs (75 atoms): 11 to 17 s each on one H100.", "HSE06 search for a lower electronic state in our DFT code, 2 runs (75 atoms): 33 to 42 s each on one H100.", "r²SCAN+rVV10 search for a lower electronic state in our DFT code, 2 runs (75 atoms): 306 to 390 s each on 16 vCPUs (AMD EPYC 9755).", "screened hybrid single point in our DFT code (75 atoms): 23 s on one H200.", "screened hybrid single point with a search for a lower electronic state in our DFT code, 2 runs (75 atoms): 39 to 96 s each on one H100.", "rev-vdW-DF2 single point in our DFT code (75 atoms): 21 s on 16 vCPUs (AMD EPYC).", "rev-vdW-DF2 relaxation with a search for a lower electronic state in our DFT code, 2 runs (75 atoms): 59 to 182 s each on 16 vCPUs (AMD EPYC 9755).", "r²SCAN+rVV10 spin–orbit single point in our DFT code (75 atoms): 12 s on one H100.", "r²SCAN+rVV10 spin–orbit single point with a search for a lower electronic state in our DFT code, 2 runs (75 atoms): 19 to 43 s each on one H100."]}